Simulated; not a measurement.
{"material": "amorphous Sn₅₈Ge₂₈In₁₄ oxide", "nominal_atomic_percent": {"Ge": 9.56, "In": 4.78, "O": 65.87, "Sn": 19.8}, "how_its_cells_were_made": "The learned potential PET-MAD-S 1.6 cooled 6 melts of about 101 atoms (starting temperature 3200 to 4000 K) at 71 to 89 K/ps, with its pressure corrected to DFT's, to 45% of their starting temperature, and then to 300 K in a few ps. VASP, in r²SCAN+rVV10 without spin, then relaxed each glass's atoms and volume at 0 K. Springs kept the hot anions from pairing. So fast a quench leaves more disorder than a real glass has, and the composition may really crystallise or unmix.", "cell": "Number 1 of 6. One cell's values scatter about the glass's.", "atoms_in_the_cell": {"Ge": 10, "In": 4, "O": 66, "Sn": 20}, "structure": {"method": "A learned potential's quench, last relaxed in r²SCAN+rVV10 by our DFT code.", "cubic_cell_side_angstrom": 10.862, "positions_angstrom": {"Ge": [[5.64, 3.64, 1.05], [0.79, 1.86, 9.08], [0.84, 0.93, 4.81], [5.87, 1.04, 6.6], [1.75, 4.87, 2.56], [7.36, 4.23, 3.43], [4.94, 5.74, 8.72], [9.88, 7.31, 5.09], [7.79, 10.33, 1.83], [4.48, 5.82, 3.88]], "In": [[0.16, 9.4, 7.52], [9.54, 5.22, 1.0], [10.03, 4.67, 8.19], [3.56, 8.15, 1.99]], "O": [[4.91, 2.48, 6.07], [8.0, 1.66, 8.74], [8.41, 6.12, 7.98], [2.24, 1.47, 5.65], [5.28, 5.35, 1.17], [3.0, 4.07, 6.75], [9.53, 8.27, 3.7], [10.82, 5.04, 2.69], [1.79, 1.04, 0.48], [0.71, 6.78, 4.77], [4.14, 4.39, 9.58], [1.44, 8.66, 2.69], [5.42, 8.45, 0.83], [3.75, 8.87, 4.58], [1.23, 0.2, 8.64], [3.79, 6.3, 5.43], [6.64, 3.32, 10.55], [2.08, 3.25, 1.85], [10.08, 1.07, 10.15], [7.96, 6.52, 10.86], [7.9, 5.55, 2.35], [6.91, 9.39, 9.16], [0.68, 3.18, 10.27], [10.66, 2.59, 7.84], [0.69, 10.11, 5.36], [9.48, 10.66, 2.38], [2.65, 2.38, 9.01], [5.3, 10.44, 5.81], [2.13, 7.98, 6.55], [10.65, 7.05, 0.68], [4.07, 1.55, 3.67], [9.47, 10.82, 7.45], [5.35, 1.3, 8.26], [8.92, 5.84, 5.07], [9.48, 2.62, 1.4], [1.12, 0.99, 3.04], [5.35, 7.17, 3.11], [9.21, 4.29, 10.05], [3.73, 10.29, 2.27], [7.71, 0.39, 0.3], [6.62, 10.63, 3.04], [7.42, 1.24, 5.9], [4.15, 4.14, 3.57], [6.49, 3.06, 2.47], [4.22, 2.57, 0.75], [3.86, 10.56, 10.39], [0.27, 4.88, 6.4], [9.81, 8.03, 6.63], [8.12, 8.63, 1.49], [3.59, 6.56, 8.01], [2.82, 8.1, 0.06], [10.37, 2.0, 5.22], [1.98, 5.39, 0.59], [1.02, 5.74, 8.67], [6.32, 5.02, 4.65], [1.59, 4.03, 4.24], [2.87, 6.26, 2.92], [4.25, 9.24, 8.0], [0.31, 9.9, 0.61], [5.8, 4.6, 7.69], [1.23, 8.53, 9.08], [8.55, 3.83, 6.77], [8.73, 3.38, 3.99], [6.24, 7.22, 6.64], [5.79, 7.04, 9.48], [9.43, 8.83, 9.34]], "Sn": [[9.01, 1.84, 6.86], [10.39, 4.2, 4.67], [7.89, 7.56, 9.17], [4.38, 8.01, 6.5], [7.28, 5.46, 6.42], [1.34, 6.91, 10.25], [4.86, 10.54, 3.9], [3.28, 3.03, 4.98], [6.63, 6.92, 1.42], [1.97, 10.03, 10.24], [2.56, 3.58, 10.7], [1.73, 8.51, 4.63], [3.04, 1.34, 1.99], [8.42, 2.5, 10.54], [8.57, 10.63, 9.3], [2.0, 5.88, 6.79], [10.72, 1.03, 1.31], [10.32, 8.65, 1.93], [4.29, 2.98, 8.0], [5.0, 9.08, 9.8]]}}, "density": {"method": "The volume that VASP's r²SCAN+rVV10 gave after the learned potential's quench.", "known_error": "It was 4% from the measured density (root mean square) in 45 oxide glasses and dense films.", "g_per_cm3": 5.98}, "thermal_conductivity": {"method": "Calculated by the harmonic theory of Allen and Feldman, in r²SCAN+rVV10 without spin, by our plane-wave PAW DFT code. That relaxed the cell's atoms again at its volume, to 0.003 eV/Å, and found its force constants by perturbation theory, at 500 eV and Γ. They were interpolated to 4×4×4 wavevectors, with the long-ranged forces of the Born charges. A mode's diffusivity sums its couplings to the others by the heat flux, and we gave that sum's delta function a Gaussian's standard deviation of 1.1 meV, which is four spacings of the lower half of the modes. The modes have Bose–Einstein statistics, and the structure is frozen at every temperature. Anharmonicity, the long free paths of sound waves, any electrons' heat and a film's interfaces are left out.", "known_error": "It usually reads low, and it failed its check on films. For about 55 bulk oxide glasses at room temperature, it gave a median 0.8 of the measured value, and 0.65 to 1.1 for eight in ten. About a quarter of those were measured as diffusivities, which we multiplied by our own heat capacities. For 19 oxide and nitride films the median was 0.8 too, but that range was 0.5 to 1.6, and it predicted the changes between one laboratory's films no better than assuming none. In–Zn and In–Ga–Zn oxides read 0.45 to 0.75, and no oxide of Hf or Zr could be checked. Other temperatures are nearly unchecked, and the cold values can be much lower still, as Si₃N₄'s was at 100 K.", "at_300_k_w_per_m_k": 0.692, "along_x_y_and_z_at_300_k_w_per_m_k": [0.697, 0.671, 0.708], "by_temperature_w_per_m_k": {"100 K": 0.39, "150 K": 0.513, "200 K": 0.594, "250 K": 0.652, "300 K": 0.692, "400 K": 0.742, "500 K": 0.77, "600 K": 0.787}}, "dielectric_response": {"method": "Perturbation theory in r²SCAN+rVV10 by our DFT code, on a shifted 2×2×2 mesh, with the ions' part from the harmonic modes at Γ. One soft mode can dominate that part in a cell.", "known_error": "These weren't themselves checked against measurements. In 356 oxide cells both constants were a median 2% above those of a method in VASP, whose static constant erred by about 25% against measured oxides. That one was 1.6 to 1.8 times too high for five of nine films with much La or Zr, and only 0.4 to 0.6 of the four highest measured constants, those of Nb₂O₅, SrTa₂O₆, LaLuO₃ and a bismuth borate.", "electronic_dielectric_constant": 3.97, "static_dielectric_constant": 14.5, "mean_born_charges_e": {"Ge": 3.52, "In": 3.49, "O": -1.98, "Sn": 4.08}}, "run_times": ["r²SCAN+rVV10 relaxation, perturbation theory with a field and Allen–Feldman sums in our DFT code (100 atoms): 690 s on 16 vCPUs (AMD EPYC)."]}